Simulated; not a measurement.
{"formula": "Sc2TeSe", "space_group": "P6_3/mmc", "property": "relaxed structure and formation energy", "method": {"name": "r²SCAN", "program": "dft", "known_error": "On compounds other than oxides and halides in our tests, it missed measured formation enthalpies by 0.06 eV per atom and volumes by 1.6% on average. Its competing phases and elements may have used one too. Put on one zero, their energies agreed within 0.13 meV per atom in nine of ten, but about one magnetic run in fifty ended in another state."}, "notes": ["A learned potential took the relaxation's first steps, and DFT finished it. No distortion of lower symmetry was looked for, except any that an order of spins or orbitals brings, so the crystal may be unstable against one.", "The values with spin–orbit coupling rest on a further run, with no atom moved. All the others leave it out.", "The hull is built from a list of measured and predicted phases of these elements, in the same method. Most of those were relaxed by a learned potential and then loosely by DFT, which in a few left the potential's cell as it was.", "In our tests the cohesive energies of 22 transition metals missed by 0.4 eV per atom on average, and a compound carries its elements' errors in proportion.", "The states at the Fermi level are averaged over about 0.1 eV."], "caution": "Some of these results are doubtful; see the notes after them.", "values": {"formation_energy_eV_per_atom": -1.612, "energy_above_hull_meV_per_atom": 0, "cohesive_energy_eV_per_atom": 4.82, "band_gap_eV": 0.0, "states_at_fermi_level_per_eV_per_atom": 0.37, "unenhanced_sommerfeld_coefficient_mJ_per_K2_per_mol_of_atoms": 0.88, "density_g_per_cm3": 5.45, "volume_Å3_per_atom": 22.57, "magnetic_order": "none", "formation_energy_with_spin_orbit_eV_per_atom": -1.606, "band_gap_with_spin_orbit_eV": 0.0, "states_at_fermi_level_with_spin_orbit_per_eV_per_atom": 0.37, "dimensions_of_bonding": 3, "is_polar": false, "nearest_neighbours_Å": {"Sc–Se": 2.7, "Sc–Te": 2.97}, "neighbours": {"Sc": "3 Se at 2.70 Å, 3 Te at 2.97 Å and 3 Sc at 3.66 Å [ScSe₃Te₃ octahedron, angles 84 to 94°]", "Te": "6 Sc at 2.97 Å", "Se": "6 Sc at 2.70 Å"}, "lowest_mixture_of_other_formulas": [{"formula": "ScSe", "space_group": "P6_3/mmc", "share_of_atoms": 0.5, "formation_energy_eV_per_atom": -1.836, "structure_is_by_analogy": true}, {"formula": "ScTe", "space_group": "P6_3/mmc", "share_of_atoms": 0.5, "formation_energy_eV_per_atom": -1.342, "structure_is_from": "the Materials Project"}], "energy_above_that_mixture_meV_per_atom": -23}, "structure": {"cell": {"a": 3.958, "c": 13.312}, "sites": [["Sc", "4f", "1/3", "2/3", 0.6075], ["Te", "2c", "1/3", "2/3", 0.25], ["Se", "2a", 0, 0, 0]], "relaxed_in": "r²SCAN", "before_relaxation": {"source": "a guess, made by putting other elements into another crystal's structure, and relaxing or resizing it with learned potentials", "space_group": "P6_3/mmc", "cell": {"a": 3.968, "c": 13.246}, "sites": [["Sc", "4f", "1/3", "2/3", 0.6081], ["Te", "2c", "1/3", "2/3", 0.25], ["Se", "2a", 0, 0, 0]]}}, "notes_on_the_results": {"notes": ["The formation energy is relative to hcp Sc (ferromagnetic in r²SCAN, unlike the real metal; the moments lower it by about 40 meV per atom), trigonal Te and trigonal Se.", "The ScSe in the mixture lies 33 meV per atom below a measured form, which is in space group Fm-3m (COD 1537916).", "Learned potentials relaxed some other structures of this formula and put them higher, and DFT didn't calculate them, so one may still be lower. The nearest is in space group R3m, and is estimated to lie about 40 meV per atom higher.", "The relaxed crystal is itself among the listed phases, one built by analogy with a form of Sc₂CTe.", "No lower state came from starting with parallel spins."]}, "run_times": {"relaxation_and_ground_state": ["The learned potential PET-MAD, first guess at the structure, which DFT may not use (8 atoms): 10 s on 4 vCPUs (Intel Xeon).", "r²SCAN single point, 5 runs (8 atoms): from 7 s (243 k-points, spin-polarised, light settings) to 12 s (676 k-points) on 4 vCPUs (AMD EPYC), summing to 44 s.", "r²SCAN relaxation (8 atoms, 300 k-points, 4 steps): 10 s on 4 vCPUs (AMD EPYC).", "r²SCAN single point with band energies (8 atoms, 300 k-points, bands at 123 k-points): 15 s on 4 vCPUs (AMD EPYC).", "r²SCAN single point with density of states (8 atoms, 192 k-points, 1,536-point k-mesh for the density of states): 10 s on 4 vCPUs (AMD EPYC).", "r²SCAN+SOC single point with density of states (8 atoms, 192 k-points, 1,536-point k-mesh for the density of states): 16 s on 16 vCPUs (AMD EPYC).", "Together these used 10 vCPU-minutes."]}}